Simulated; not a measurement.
{"fragment": "SiH2", "formula": "SiH2", "face": "TaSi₂(10-12)", "about": "Part of a network of reactions for the thermal atomic layer deposition of TaSi2 on itself. The slab was cut from the crystal at rev-vdW-DF2's lattice (a = 4.800, c = 6.586 Å), and is 7.6 Å thick, with its lowest 52% of atoms held and Si outermost. In rev-vdW-DF2 it had the lowest surface energy of 24 endings of 6 low-index faces that aren't polar, each in its smallest cell, at chemical potentials midway between those of the film's equilibria with its two neighbouring solids. In rev-vdW-DF2's tests of this slab with Cl, CO and an adatom, a finer k-mesh than the energies' moved an energy of adsorption by up to 0.009 eV (0.6%), a wider cell (where the site was the same) by 0.01 eV (0.7%), and more held layers by 0.06 eV (3.8%), where the percentages are of those energies' mean size.", "method": "Plane-wave PAW DFT. rev-vdW-DF2 made the structures and vibrations, from starts that learned potentials proposed, and r²SCAN+rVV10, optB88-vdW and RPBE are single points on those structures. optB88-vdW is close kin to rev-vdW-DF2, so their agreement shows little, and RPBE has no dispersion, so it binds large fragments too weakly. A star marks what is adsorbed. Each fragment is alone in its cell on a clean face, where a film that grows is crowded and rough. Energies are electronic, with no zero-point energy unless they say so. The slab is Ta27Si60, with its lowest 45 atoms held, in a cell of 1.53 nm² by 22.5 Å, with a dipole correction. Its k-mesh is 2×2 shifted for structures and 3×3 shifted for energies, which are extrapolated from a Gaussian smearing of 0.2 eV. Each energy had a search for lower electronic states. rev-vdW-DF2's also tested for a magnet, and the other methods have spin only where it found one. Free molecules and solids were relaxed in rev-vdW-DF2 too, in cells and meshes of their own, and each method has one cutoff for them and the slab. Atoms count as bonded within 1.22 times the sum of their covalent radii plus 0.1 Å, and hollows of different stacking aren't told apart. Wavenumbers are with the slab held still, so by the reduced mass the stretch of a bond to one of its atoms is too low, by up to about half where that atom is much the lighter.", "search": "The learned potential PET-MAD relaxed 32 starts, which were made by docking it at random sites. It then tried 16 changes to the lowest. Another learned potential relaxed 48 more starts. DFT relaxed 5 of the proposed structures. Its state came from none of those searches' starts, but from a second search or a saddle's descent.", "known_errors": ["Against 9 binding energies of H, O and small molecules on Ru, Rh and Ir, derived from measurements, the mean absolute error was 0.33 eV (29% of the mean size) in rev-vdW-DF2, 0.49 (43%) in r²SCAN+rVV10, 0.33 (29%) in optB88-vdW and 0.29 (25%) in RPBE. In rev-vdW-DF2, all of them were too strong. RPBE's error is mostly that of NH₃ and two alkanes, which it binds too weakly or not at all. In rev-vdW-DF2, 7 differences between them of over 0.2 eV (0.61 on average) were 25% off, and 100% had the right sign. So rev-vdW-DF2 missed our pass mark (0.2 eV and 25%, with differences under 50% off and 85% right in sign). Trends between faces are barely tested. No measured case had a halogen, a precursor or a large ligand, or was on Mo or a compound.", "A random 75 early fragments were searched again, about three times as hard and from another seed. In rev-vdW-DF2 that found a state over 0.1 eV lower (3% of a mean formation energy) in 6 of them, by at most 0.8 eV. The larger ones among them had had about 50 to 65 starts on PET-MAD, where later ones have 112."], "formation_energy_eV": {"reaction": "SiH4(g) → SiH2* + H2(g)", "rev-vdW-DF2": -0.85, "r²SCAN+rVV10": -0.9, "optB88-vdW": -0.65, "RPBE": -0.4, "range": "0.50 eV, 71% of their mean size (0.25 eV without RPBE)", "signs": "agree"}, "in_rev-vdW-DF2": {"bonded": "Si to 2 Si and 2 Ta; H to 1 Ta", "bonds_to_the_slab_Å": {"Si1–Si(s)": [2.48, 2.58], "Si1–Ta(s)": [2.59, 2.67], "H3–Ta(s)": [1.9]}, "own_bonds_Å": {"Si1–H2": 1.5, "Si1–H3": 1.76}, "bader_charge_e": -0.34, "bader_charges_e": {"Si1": 0.79, "H2": -0.61, "H3": -0.52}, "work_function_eV": {"clean": 4.94, "with_it": 4.87}, "d_band_centre_of_the_bonded_atoms_when_clean_eV": 0.59, "largest_move_of_a_slab_atom_Å": 0.14, "wavenumbers_cm-1": "169 221 301 486 520 618 968 1441 2126", "poses_and_their_eV_above_it_on_the_structures_mesh": [["Si to 2 Si and 2 Ta; H to 1 Ta", 0.0], ["Si to 1 Si and 2 Ta; H to 1 Ta", 0.16], ["Si to 1 Si and 2 Ta; H to 1 Ta", 0.21], ["Si to 2 Si and 1 Ta; H to 1 Ta", 0.28], ["Si to 1 Si and 1 Ta", 0.36]], "structure_Å": "Si1 0.00 0.00 0.48; H2 -0.31 0.04 1.94; H3 0.80 -1.56 0.65; Ta(s) -1.71 -0.35 -1.55; Ta(s) 1.29 -1.52 -1.18; Si(s) -0.83 2.17 -0.64; Si(s) 2.09 1.03 -0.36"}, "run_times": ["a search for a fragment's poses with the learned potential PET-MAD (90 atoms): 153 s on 16 vCPUs (AMD EPYC).", "relaxations with a learned potential, and not DFT (90 atoms): 5 s on one shared H100.", "rev-vdW-DF2 relaxation of a slab, 6 runs (87 to 90 atoms): 36 to 92 s each on 16 vCPUs (AMD EPYC).", "rev-vdW-DF2 single point on a slab, with a search for lower electronic states, 3 runs (87 to 90 atoms): 24 to 279 s each on 16 vCPUs (AMD EPYC).", "r²SCAN+rVV10 single point on a slab, with a search for lower electronic states, 2 runs (87 to 90 atoms): 109 to 181 s each on 16 vCPUs (AMD EPYC).", "optB88-vdW single point on a slab, with a search for lower electronic states, 2 runs (87 to 90 atoms): 45 to 65 s each on 16 vCPUs (AMD EPYC).", "RPBE single point on a slab, with a search for lower electronic states, 2 runs (87 to 90 atoms): 37 to 39 s each on 16 vCPUs (AMD EPYC).", "rev-vdW-DF2 force constants of an adsorbate by finite differences in the DFT code (90 atoms): 285 s on 16 vCPUs (AMD EPYC)."]}